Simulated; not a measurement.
{"formula": "MgAl2Se2S2", "space_group": "R-3m", "property": "relaxed structure and formation energy", "method": {"name": "r²SCAN+rVV10", "program": "dft", "known_error": "On layered crystals in our tests, it missed measured formation enthalpies by 0.08 eV per atom and volumes by 1.9% on average. Its competing phases and elements may have used one too. Put on one zero, their energies agreed within 0.13 meV per atom in nine of ten, but about one magnetic run in fifty ended in another state."}, "notes": ["The hull is built from a list of measured and predicted phases of these elements, in the same method. Most of those were relaxed by a learned potential and then loosely by DFT, which in a few left the potential's cell as it was.", "The formation energy is relative to hcp Mg, fcc Al, trigonal Se and orthorhombic S₈.", "Our list of phases has no other structure of this formula, so none was compared.", "The gap in r²SCAN+rVV10 is typically 20 to 30% too narrow, by our tests."], "structure": {"cell": {"a": 3.799, "c": 37.658}, "sites": [["Mg", "3a", 0, 0, 0], ["Al", "6c", 0, 0, 0.2403], ["Se", "6c", 0, 0, 0.1218], ["S", "6c", 0, 0, 0.2977]], "relaxed_in": "r²SCAN+rVV10", "before_relaxation": {"source": "a calculated one, made by putting other elements into a structure from the Materials Project or the Crystallography Open Database and relaxing it with the learned potential PET-OMat", "space_group": "R-3m", "cell": {"a": 3.834, "c": 40.111}, "sites": [["Mg", "3a", 0, 0, 0], ["Al", "6c", 0, 0, 0.2457], ["Se", "6c", 0, 0, 0.1153], ["S", "6c", 0, 0, 0.3]]}}, "values": {"formation_energy_eV_per_atom": -1.28, "energy_above_hull_meV_per_atom": 2, "cohesive_energy_eV_per_atom": 4.26, "band_gap_eV": 2.81, "gap_is_direct": false, "least_direct_gap_eV": 2.87, "density_g_per_cm3": 3.18, "volume_Å3_per_atom": 22.42, "magnetic_order": "none", "dimensions_of_bonding": 2, "is_polar": false, "nearest_neighbours_Å": {"Al–S": 2.16, "Al–Se": 2.45, "Mg–S": 2.57}, "neighbours": {"Mg": "6 S at 2.57 Å [MgS₆ octahedron, angles 85 to 95°]", "Al": "1 S at 2.16 Å and 3 Se at 2.45 Å [AlSSe₃ tetrahedron, angles 102 to 116°]", "Se": "3 Al at 2.45 Å", "S": "1 Al at 2.16 Å and 3 Mg at 2.57 Å"}, "shortest_distances_of_other_pairs_Å": {"Mg–Mg": 3.8, "Al–Al": 3.8}, "lowest_mixture_of_other_formulas": [{"formula": "MgAl2S4", "space_group": "Pnma", "share_of_atoms": 0.5, "formation_energy_eV_per_atom": -1.413, "structure_is_from": "the Materials Project"}, {"formula": "MgAl2Se4", "space_group": "I-4", "share_of_atoms": 0.5, "formation_energy_eV_per_atom": -1.151, "structure_is_by_analogy": true}], "energy_above_that_mixture_meV_per_atom": 2}, "notes_on_the_results": {"notes": ["DFT reaches this structure both by itself and after a learned potential has taken the relaxation's first steps. No distortion of lower symmetry was looked for, except any that an order of spins or orbitals brings, so the crystal may be unstable against one.", "Through its 6 S, Mg shares edges with 6 Mg, and corners with 6 Al. Through its 3 Se and 1 S, Al shares corners with 3 Mg and 6 Al (Al–Se–Al 102°).", "The strongest bonds, judged by their lengths, form layers, and the shortest contact between those is Se–Se at 4.03 Å.", "No moments survive from a start with parallel spins.", "The band gap is indirect, from Γ to the zone-boundary point k = (0.5, 0, 0.5). The least direct gap lies at Γ. Here k is in the reciprocal axes of the conventional cell."]}, "run_times": {"relaxation_and_ground_state": ["The learned potential PET-MAD, first guess at the structure, which DFT may not use (7 atoms): 10 s on 4 vCPUs (AMD EPYC).", "r²SCAN+rVV10 single point, 2 runs (7 atoms, spin-polarised): 8 s (100 k-points) and 8 s (64 k-points) on 4 vCPUs (AMD EPYC).", "r²SCAN+rVV10 relaxation, 3 runs (7 atoms): from 8 s (49 k-points, 5 steps) to 10 s (100 k-points, 6 steps) on 4 vCPUs (AMD EPYC), summing to 27 s.", "r²SCAN+rVV10 relaxation (7 atoms, 256 k-points, 2 steps): 4 s on 16 vCPUs (AMD EPYC).", "r²SCAN+rVV10 single point with band energies, 2 runs (7 atoms, 100 k-points): 5 s (bands at 19 k-points) and 8 s (bands at 59 k-points) on 4 vCPUs (AMD EPYC).", "Together these used 5.5 vCPU-minutes."]}}